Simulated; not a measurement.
{"formula": "Bi6AmO12", "space_group": "R-3", "property": "effective masses", "method": {"name": "r²SCAN without spin–orbit coupling or phonons, as the bare bands' conductivity masses, averaged over each edge's carriers at 300 K", "program": "The DFT code and BoltzTraP2 26.3.1", "known_error": "We have no test on magnets or on f bands, whose masses depend strongly on the functional."}, "notes": ["A carrier's mass is the harmonic mean over directions.", "The distance to the next band is the least at one k-point, among the states within 0.1 eV of the edge.", "A density-of-states mass is that of one band with both spins which would hold as many carriers.", "The moments are held in their order, which a real crystal may have lost at 300 K. Another order, even of nearly the same energy, can halve or double a heavy mass.", "In reality an actinide's 5f bands are much changed by spin–orbit coupling and by correlation, which are left out, so the figures for any edge that is made of them are only a rough guide.", "Coordinates of k are in the reciprocal axes of the conventional cell.", "The remaining notes are on the crystal's structure and ground state.", "Nearly all the compounds of Am from which the hull is built are copies of like elements' compounds, so a missing competing phase is likelier than usual.", "A partly filled 5f shell has several states in r²SCAN, and a calculation can end in one that is up to 0.1 eV per atom above the lowest, with another gap and another ranking of the magnetic orders. In our tests against measurement, r²SCAN bound trivalent americium too weakly, by about 0.8 eV for each Am atom, and tetravalent by 0.4. So it can make americium divalent where it really isn't.", "The ground state's moments on americium are the spins alone, without the orbital moments that spin–orbit coupling brings. In trivalent americium, the usual kind, the orbital moment cancels the spin, so americium may really have no moment.", "r²SCAN puts the filled 5f levels of americium too high and the empty ones too low, so the real gap may be much wider than r²SCAN's, as it was by 1.5 to 2 eV in our tests of three dioxides.", "r²SCAN can choose the wrong magnetic order, or give one to a crystal that really has none."], "caution": "Some of these results are doubtful; see the notes after them.", "values": {"electron_mass_mₑ": 2.5, "electron_masses_by_direction_mₑ": {"in the ab plane": 1.8, "along c": 13}, "electron_density_of_states_mass_mₑ": 2.0, "effective_density_of_conduction_states_at_300_K_per_cm3": 6.9e+19, "conduction_bottom_at": "zone-boundary point k = (0, 1, 0.5)", "distance_to_the_next_conduction_band_of_its_spin_eV": 0.85, "distance_to_the_conduction_bottom_of_the_other_spin_eV": 1.99, "hole_mass_mₑ": 2.3, "hole_masses_by_direction_mₑ": {"in the ab plane": 2.1, "along c": 3.2}, "hole_density_of_states_mass_mₑ": 4.3, "effective_density_of_valence_states_at_300_K_per_cm3": 2.3e+20, "valence_top_at": "near k = (0.33, −0.01, 0.14)", "distance_to_the_next_valence_band_of_its_spin_eV": 0.0, "distance_to_the_valence_top_of_the_other_spin_eV": 0.25}, "structure": {"cell": {"a": 10.519, "c": 9.543}, "sites": [["Bi", "18f", 0.0455, 0.237, 0.6565], ["Am", "3a", 0, 0, 0], ["O", "18f", 0.038, 0.1976, 0.3849], ["O", "18f", 0.0408, 0.182, 0.8797]], "relaxed_in": "r²SCAN", "starting_structure": "a guess, made by putting other elements into another crystal's structure, with its cell estimated from like compounds, by learned potentials and a fit to DFT's volumes"}, "ground_state": {"method": "r²SCAN", "program": "dft", "energy_above_hull_meV_per_atom": 40, "magnetic_order": "ferromagnetic"}, "notes_on_the_results": {"notes": ["HSE06 puts the valence top at zone-boundary point k = (0.5, 0, 0.5), so the holes' masses may differ from these.", "The gap of these bands, 0.22 eV, is well under HSE06's, 0.96, so their edges may be other states than the real ones, or have other shapes."]}, "run_times": {"this_property": ["r²SCAN single point with band energies, 7 runs (19 atoms, 192 k-points, spin-polarised): from 57 s (bands at 1 k-point) to 2.9 min (bands at 320 k-points) on 16 vCPUs (Intel Xeon), summing to 13 min.", "BoltzTraP2, band interpolation and Boltzmann transport (19 atoms, 6 bands, 518 irreducible k-points): 13 s on 4 vCPUs (AMD EPYC).", "Together these used 3.5 vCPU-hours."]}}